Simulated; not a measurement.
{"pair": "Si–Ni", "atomic_numbers": [14, 28], "series": ["Short-range repulsion between Si and another atom", "Short-range repulsion between Ni and another atom"], "about": "The energy of two neutral atoms as they're pushed together, over that of the separate atoms in the same method. It sets how an ion scatters and slows in plasma etching, sputtering and implantation. Each value is that of the lowest electronic state found with the nuclei at rest. A real collision can be too fast to stay in that state, and can eject electrons, and in a solid the neighbours change the last few eV.", "method": "All-electron calculations in PySCF, spin-unrestricted, with scalar relativity (spin-free X2C), Gaussian nuclei, density fitting and no spin–orbit coupling. The basis is Dyall's uncontracted all-electron triple-zeta one, to which we added even-tempered diffuse functions, and d and f functions in its gaps. It has no counterpoise correction. Of the functionals, r²SCAN is the main one, and only ωB97M-V has a term for dispersion.", "search": "At each distance r²SCAN searched the spins and the numbers of filled σ, π, δ and φ orbitals, in the like double-zeta basis, with real orbitals and the symmetry C2v. It moved one electron at a time, tried the neighbouring distances' configurations and orbitals, and tried opposite spins on the two atoms. The other methods ranked up to twelve of its configurations within 2 eV of its lowest, in that basis. Its own lowest few and each of theirs were then run in the triple-zeta basis, where each method gives its lowest. They all start from r²SCAN's orbitals, so they can miss a state that it puts higher or lacks, as where Hartree–Fock would part the two spins further, or slide into another of the same symmetry. No solution's stability was tested, so one may be a saddle point, and too high. For each free atom, up to eight within 2 eV were run in every method. A d-block atom was also run from every high-spin filling of its s and d orbitals, and of their hybrids. Under about 100 eV, Hartree–Fock then made a like search of its own for the pair, and gives the lower of its two results. MP2 and CCSD(T) weren't run on that search's states.", "correlated_methods": "CCSD(T) is unrestricted MP2 in the triple-zeta basis, plus the difference between CCSD(T) and MP2 in the double-zeta one, without its highest empty orbitals. For the pair it's the lowest over the configurations that are lowest in r²SCAN, ωB97M-V or MP2. A run with an amplitude over 0.6 has broken down, and isn't counted, for the pair or for an atom. CCSD(T) also needs the same Hartree–Fock determinant in both bases. So under 100 eV it isn't given where a jump in the difference between their MP2 correlation energies suggests otherwise, as at about 0.2% of points. MP2 and CCSD(T) correlate the outer 30 of the 42 electrons, and are given only at distances where a gap still lies between those and the rest. In MP2 tests of four heavy pairs that freeze shallow shells, that raised the repulsion by up to 4% at 20 to 110 eV, and by up to 16% at a few eV.", "formulas": "ZBL, Kr–C and Molière aren't calculations of this pair. They're the general screened Coulomb formulas that simulators of sputtering and implantation use, with the last two on Firsov's screening length, as in SDTrimSP's manual (Mutzke et al., report IPP 2019-02).", "numerical_checks": "A sample of 89 pairs was searched again, about twice as widely. Atoms with open d shells are the hardest to search, and there is one such atom in 39 of those pairs, and two in 14. Of the sample's 1845 distances, the second search was over 0.05 eV lower at 5 (at worst by 0.08 eV, for Mg–La at 2.2 Å, or 4% of its energy of 2.11 eV), and the first at 4 (at worst by 0.12 eV, for Br–Zr at 2 Å, or 7.1% of its energy of -1.67 eV). At 24 test geometries of 12 pairs, a much finer grid, exact integrals on the same density, and dropping fewer nearly dependent functions each moved r²SCAN's repulsion by at most 0.004 eV, and at most 0.7%.", "lab_check": "This sort of pair hasn't been checked against measurements, which we have only for pairs of noble gases. Pairs of noble gases missed our check against 26 curves of 14 pairs, which were fitted to the scattering of fast beams between 1954 and 1974, and mostly come from one review (Leonas, Sov. Phys. Usp. 15, 266 (1973)). At the middles of those curves, from 0.4 to 78 eV, r²SCAN's closest approach is off by a mean 5.4% (the mark was 5%, the signed mean is +3.7% and the worst 13%), CCSD(T)'s by 5.4% and the ZBL formula's by 9.7%. In its changes between pairs, of a mean 0.61 Å, r²SCAN is off by 21% (the mark was a third), with the right sign in 219 of the 222 over 0.1 Å.", "doubts": ["Some of these results are doubtful; see the notes after them."], "free_atoms_in_r²SCAN": {"Si": {"spin": 2, "highest_filled_level_eV": -4.9}, "Ni": {"spin": 2, "highest_filled_level_eV": -5.01}}, "energies_eV": [{"distance_Å": 0.2, "r²SCAN": 7484.0, "LDA": 7469.4, "PBE0": 7480.6, "ωB97M-V": 7484.6, "Hartree–Fock": 7486.7, "MP2": 7484.6, "CCSD(T)": 7483.6, "ZBL": 7464.4, "Kr–C": 7605.4, "Molière": 7350.8}, {"distance_Å": 0.25, "r²SCAN": 4746.2, "LDA": 4734.0, "PBE0": 4743.8, "ωB97M-V": 4747.1, "Hartree–Fock": 4750.8, "MP2": 4748.7, "CCSD(T)": 4747.9, "ZBL": 4654.4, "Kr–C": 4805.4, "Molière": 4719.0}, {"distance_Å": 0.3, "r²SCAN": 3096.0, "LDA": 3086.5, "PBE0": 3094.1, "ωB97M-V": 3096.9, "Hartree–Fock": 3098.6, "MP2": 3097.2, "CCSD(T)": 3096.4, "ZBL": 3068.1, "Kr–C": 3211.3, "Molière": 3231.7}, {"distance_Å": 0.35, "r²SCAN": 2096.6, "LDA": 2088.2, "PBE0": 2095.6, "ωB97M-V": 2097.7, "Hartree–Fock": 2101.0, "MP2": 2098.6, "CCSD(T)": 2097.8, "ZBL": 2107.3, "Kr–C": 2232.5, "Molière": 2317.0}, {"distance_Å": 0.4, "r²SCAN": 1461.4, "LDA": 1453.7, "PBE0": 1460.6, "ωB97M-V": 1462.4, "Hartree–Fock": 1466.9, "MP2": 1463.2, "CCSD(T)": 1462.9, "ZBL": 1494.6, "Kr–C": 1598.9, "Molière": 1717.4}, {"distance_Å": 0.45, "r²SCAN": 1045.9, "LDA": 1039.0, "PBE0": 1045.2, "ωB97M-V": 1046.8, "Hartree–Fock": 1051.5, "MP2": 1047.3, "CCSD(T)": 1047.3, "ZBL": 1087.9, "Kr–C": 1172.3, "Molière": 1304.6}, {"distance_Å": 0.5, "r²SCAN": 767.4, "LDA": 761.4, "PBE0": 766.5, "ωB97M-V": 768.1, "Hartree–Fock": 771.6, "MP2": 768.6, "CCSD(T)": 768.4, "ZBL": 809.0, "Kr–C": 876.4, "Molière": 1009.5}, {"distance_Å": 0.6, "r²SCAN": 442.4, "LDA": 438.1, "PBE0": 442.0, "ωB97M-V": 443.0, "Hartree–Fock": 446.2, "MP2": 443.4, "CCSD(T)": 443.1, "ZBL": 470.6, "Kr–C": 513.3, "Molière": 628.7}, {"distance_Å": 0.7, "r²SCAN": 261.5, "LDA": 258.1, "PBE0": 261.5, "ωB97M-V": 262.3, "Hartree–Fock": 265.7, "MP2": 262.3, "CCSD(T)": 262.5, "ZBL": 288.3, "Kr–C": 315.8, "Molière": 405.8}, {"distance_Å": 0.8, "r²SCAN": 150.0, "LDA": 147.0, "PBE0": 150.2, "ωB97M-V": 150.8, "Hartree–Fock": 154.5, "MP2": 150.3, "CCSD(T)": 150.7, "ZBL": 183.6, "Kr–C": 201.8, "Molière": 268.2}, {"distance_Å": 0.9, "r²SCAN": 86.31, "LDA": 83.8, "PBE0": 86.65, "ωB97M-V": 87.15, "Hartree–Fock": 91.31, "MP2": 85.66, "CCSD(T)": 86.77, "ZBL": 120.4, "Kr–C": 132.9, "Molière": 180.4}, {"distance_Å": 1.0, "r²SCAN": 50.84, "LDA": 48.65, "PBE0": 51.22, "ωB97M-V": 51.59, "Hartree–Fock": 55.81, "MP2": 49.98, "CCSD(T)": 51.23, "ZBL": 80.84, "Kr–C": 89.56, "Molière": 122.9}, {"distance_Å": 1.1, "r²SCAN": 30.4, "LDA": 28.4, "PBE0": 30.93, "ωB97M-V": 31.2, "Hartree–Fock": 35.64, "MP2": 29.31, "CCSD(T)": 30.86, "ZBL": 55.38, "Kr–C": 61.48, "Molière": 84.64}, {"distance_Å": 1.2, "r²SCAN": 18.01, "LDA": 16.17, "PBE0": 18.56, "ωB97M-V": 18.77, "Hartree–Fock": 23.76, "MP2": 16.72, "CCSD(T)": 18.49, "ZBL": 38.6, "Kr–C": 42.83, "Molière": 58.76}, {"distance_Å": 1.3, "r²SCAN": 10.27, "LDA": 8.199, "PBE0": 10.84, "ωB97M-V": 10.88, "Hartree–Fock": 15.91, "MP2": 8.308, "CCSD(T)": 10.45, "ZBL": 27.32, "Kr–C": 30.18, "Molière": 41.09}, {"distance_Å": 1.4, "r²SCAN": 5.066, "LDA": 3.026, "PBE0": 5.679, "ωB97M-V": 5.655, "Hartree–Fock": 10.66, "MP2": 2.675, "CCSD(T)": 5.201, "ZBL": 19.61, "Kr–C": 21.47, "Molière": 28.9}, {"distance_Å": 1.5, "r²SCAN": 1.653, "LDA": -0.326, "PBE0": 2.31, "ωB97M-V": 2.273, "Hartree–Fock": 7.202, "CCSD(T)": 1.773, "ZBL": 14.25, "Kr–C": 15.39, "Molière": 20.43}, {"distance_Å": 1.6, "r²SCAN": -0.532, "LDA": -2.456, "PBE0": 0.165, "ωB97M-V": 0.125, "Hartree–Fock": 4.891, "MP2": -3.671, "CCSD(T)": -0.438, "ZBL": 10.49, "Kr–C": 11.1, "Molière": 14.51}, {"distance_Å": 1.8, "r²SCAN": -2.634, "LDA": -4.461, "PBE0": -1.87, "ωB97M-V": -1.89, "Hartree–Fock": 2.332, "MP2": -6.276, "CCSD(T)": -2.59, "ZBL": 5.862, "Kr–C": 5.864, "Molière": 7.401}], "closest_approach": {"about": "The turning point of a head-on collision with that energy in the centre-of-mass frame, by interpolating each method's energies.", "values": [{"energy_eV": 1, "distance_Å": {"r²SCAN": 1.525, "LDA": 1.455, "PBE0": 1.555, "ωB97M-V": 1.553, "MP2": 1.439, "CCSD(T)": 1.53, "ZBL": 2.497, "Kr–C": 2.377, "Molière": 2.415}, "formulas'_errors_in_%_of_r²SCAN's_distance": {"ZBL": 63.7, "Kr–C": 55.9, "Molière": 58.3}, "of_the_methods_but_Hartree–Fock": {"spread_in_%_of_r²SCAN's_distance": 7.6, "against_ZBL": "all stop the atoms closer together"}}, {"energy_eV": 3, "distance_Å": {"r²SCAN": 1.455, "LDA": 1.401, "PBE0": 1.476, "ωB97M-V": 1.474, "Hartree–Fock": 1.731, "MP2": 1.393, "CCSD(T)": 1.459, "ZBL": 2.048, "Kr–C": 2.015, "Molière": 2.074}, "formulas'_errors_in_%_of_r²SCAN's_distance": {"ZBL": 40.8, "Kr–C": 38.5, "Molière": 42.5}, "of_the_methods_but_Hartree–Fock": {"spread_in_%_of_r²SCAN's_distance": 5.7, "against_ZBL": "all stop the atoms closer together"}}, {"energy_eV": 10, "distance_Å": {"r²SCAN": 1.304, "LDA": 1.273, "PBE0": 1.314, "ωB97M-V": 1.314, "Hartree–Fock": 1.416, "MP2": 1.276, "CCSD(T)": 1.307, "ZBL": 1.616, "Kr–C": 1.632, "Molière": 1.71}, "formulas'_errors_in_%_of_r²SCAN's_distance": {"ZBL": 23.9, "Kr–C": 25.1, "Molière": 31.1}, "of_the_methods_but_Hartree–Fock": {"spread_in_%_of_r²SCAN's_distance": 3.1, "against_ZBL": "all stop the atoms closer together"}}, {"energy_eV": 30, "distance_Å": {"r²SCAN": 1.103, "LDA": 1.09, "PBE0": 1.106, "ωB97M-V": 1.108, "Hartree–Fock": 1.142, "MP2": 1.096, "CCSD(T)": 1.106, "ZBL": 1.272, "Kr–C": 1.302, "Molière": 1.389}, "formulas'_errors_in_%_of_r²SCAN's_distance": {"ZBL": 15.4, "Kr–C": 18.1, "Molière": 26.0}, "of_the_methods_but_Hartree–Fock": {"spread_in_%_of_r²SCAN's_distance": 1.6, "against_ZBL": "all stop the atoms closer together"}}, {"energy_eV": 100, "distance_Å": {"r²SCAN": 0.873, "LDA": 0.868, "PBE0": 0.874, "ωB97M-V": 0.875, "Hartree–Fock": 0.882, "MP2": 0.872, "CCSD(T)": 0.874, "ZBL": 0.946, "Kr–C": 0.972, "Molière": 1.055}, "formulas'_errors_in_%_of_r²SCAN's_distance": {"ZBL": 8.4, "Kr–C": 11.3, "Molière": 20.9}, "of_the_methods_but_Hartree–Fock": {"spread_in_%_of_r²SCAN's_distance": 0.7, "against_ZBL": "all stop the atoms closer together"}}, {"energy_eV": 300, "distance_Å": {"r²SCAN": 0.674, "LDA": 0.672, "PBE0": 0.674, "ωB97M-V": 0.675, "Hartree–Fock": 0.677, "MP2": 0.675, "CCSD(T)": 0.675, "ZBL": 0.692, "Kr–C": 0.711, "Molière": 0.772}, "formulas'_errors_in_%_of_r²SCAN's_distance": {"ZBL": 2.6, "Kr–C": 5.5, "Molière": 14.6}, "of_the_methods_but_Hartree–Fock": {"spread_in_%_of_r²SCAN's_distance": 0.4, "against_ZBL": "all stop the atoms closer together"}}, {"energy_eV": 1000, "distance_Å": {"r²SCAN": 0.457, "LDA": 0.456, "PBE0": 0.4569, "ωB97M-V": 0.4572, "Hartree–Fock": 0.4579, "MP2": 0.4572, "CCSD(T)": 0.4572, "ZBL": 0.4639, "Kr–C": 0.4769, "Molière": 0.502}, "formulas'_errors_in_%_of_r²SCAN's_distance": {"ZBL": 1.5, "Kr–C": 4.4, "Molière": 9.8}, "of_the_methods_but_Hartree–Fock": {"spread_in_%_of_r²SCAN's_distance": 0.3, "against_ZBL": "all stop the atoms closer together"}}, {"energy_eV": 3000, "distance_Å": {"r²SCAN": 0.3039, "LDA": 0.3035, "PBE0": 0.3038, "ωB97M-V": 0.3039, "Hartree–Fock": 0.304, "MP2": 0.3039, "CCSD(T)": 0.3039, "ZBL": 0.3029, "Kr–C": 0.309, "Molière": 0.3107}, "formulas'_errors_in_%_of_r²SCAN's_distance": {"ZBL": -0.3, "Kr–C": 1.7, "Molière": 2.2}, "of_the_methods_but_Hartree–Fock": {"spread_in_%_of_r²SCAN's_distance": 0.1, "against_ZBL": "all stop the atoms farther apart"}}]}, "momentum_transfer_cross_section": {"about": "The classical scattering integral of 1 − cos θ over the impact area, at that energy in the centre-of-mass frame, by our own quadrature. A calculated curve counts only where it's positive, so the pair's attraction is left out. The nuclear stopping is the energy that the moving atom loses to one at rest, integrated over the impact area, and so is that area times half its loss in a head-on collision. It's for the elements' mean masses, and leaves out electronic stopping.", "values": [{"energy_eV": 100, "area_Å²": {"r²SCAN": 2.79, "LDA": 2.76, "PBE0": 2.8, "ωB97M-V": 2.81, "MP2": 2.79, "CCSD(T)": 2.8, "ZBL": 3.39, "Kr–C": 3.58, "Molière": 4.18}, "formulas'_errors_in_%_of_r²SCAN's_area": {"ZBL": 21.4, "Kr–C": 28.2, "Molière": 49.6}, "nuclear_stopping": {"Si on Ni": {"energy_in_the_laboratory_eV": 148, "eV_Å²": {"r²SCAN": 181.0, "ZBL": 219.0}}, "Ni on Si": {"energy_in_the_laboratory_eV": 309, "eV_Å²": {"r²SCAN": 378.0, "ZBL": 459.0}}}}, {"energy_eV": 300, "area_Å²": {"r²SCAN": 1.73, "LDA": 1.72, "PBE0": 1.73, "ωB97M-V": 1.73, "MP2": 1.73, "CCSD(T)": 1.73, "ZBL": 1.88, "Kr–C": 1.99, "Molière": 2.36}, "formulas'_errors_in_%_of_r²SCAN's_area": {"ZBL": 8.9, "Kr–C": 15.2, "Molière": 36.7}, "nuclear_stopping": {"Si on Ni": {"energy_in_the_laboratory_eV": 444, "eV_Å²": {"r²SCAN": 335.0, "ZBL": 365.0}}, "Ni on Si": {"energy_in_the_laboratory_eV": 927, "eV_Å²": {"r²SCAN": 701.0, "ZBL": 763.0}}}}, {"energy_eV": 1000, "area_Å²": {"r²SCAN": 0.862, "LDA": 0.858, "PBE0": 0.861, "ωB97M-V": 0.862, "MP2": 0.864, "CCSD(T)": 0.863, "ZBL": 0.889, "Kr–C": 0.941, "Molière": 1.08}, "formulas'_errors_in_%_of_r²SCAN's_area": {"ZBL": 3.1, "Kr–C": 9.2, "Molière": 25.4}, "nuclear_stopping": {"Si on Ni": {"energy_in_the_laboratory_eV": 1479, "eV_Å²": {"r²SCAN": 558.0, "ZBL": 575.0}}, "Ni on Si": {"energy_in_the_laboratory_eV": 3090, "eV_Å²": {"r²SCAN": 1170.0, "ZBL": 1200.0}}}}, {"energy_eV": 3000, "area_Å²": {"r²SCAN": 0.4, "LDA": 0.398, "PBE0": 0.399, "ωB97M-V": 0.4, "MP2": 0.4, "CCSD(T)": 0.4, "ZBL": 0.402, "Kr–C": 0.423, "Molière": 0.448}, "formulas'_errors_in_%_of_r²SCAN's_area": {"ZBL": 0.6, "Kr–C": 5.8, "Molière": 12.2}, "nuclear_stopping": {"Si on Ni": {"energy_in_the_laboratory_eV": 4436, "eV_Å²": {"r²SCAN": 776.0, "ZBL": 781.0}}, "Ni on Si": {"energy_in_the_laboratory_eV": 9270, "eV_Å²": {"r²SCAN": 1620.0, "ZBL": 1630.0}}}}]}, "electronic_states": {"about": "In r²SCAN. The screening is the energy as a share of the bare nuclei's repulsion. The spin is the excess of electrons with one spin over those with the other, or 2S. Where S² is well over S(S + 1), the determinant mixes several spin states, and its spin needn't be the true ground state's. Other methods' spins are given where their lowest configuration's differs. A dipole is positive if the second atom's end is. The next configuration's energy is over the lowest's, and is given only where one that was run lies within 1 eV. It has to differ in its numbers of σ, π, δ or φ electrons, or of doubly filled orbitals.", "values": [{"distance_Å": 0.2, "screening": 0.265, "electrons": "18 σ, 20 π, 4 δ", "spin": 0, "S²": 0.0, "highest_filled_level_eV": -5.11, "dipole_D": -5.74, "starts_tried": 7}, {"distance_Å": 0.25, "screening": 0.21, "electrons": "20 σ, 18 π, 4 δ", "spin": 2, "S²": 2.01, "highest_filled_level_eV": -3.81, "dipole_D": -4.2, "starts_tried": 11}, {"distance_Å": 0.3, "screening": 0.165, "electrons": "20 σ, 18 π, 4 δ", "spin": 2, "S²": 2.01, "highest_filled_level_eV": -3.53, "dipole_D": -3.99, "starts_tried": 13}, {"distance_Å": 0.35, "screening": 0.13, "electrons": "20 σ, 18 π, 4 δ", "spin": 2, "S²": 2.01, "highest_filled_level_eV": -3.39, "dipole_D": -2.33, "starts_tried": 14}, {"distance_Å": 0.4, "screening": 0.104, "electrons": "20 σ, 18 π, 4 δ", "spin": 2, "S²": 2.0, "highest_filled_level_eV": -4.25, "dipole_D": 0.09, "starts_tried": 10}, {"distance_Å": 0.45, "screening": 0.0834, "electrons": "20 σ, 18 π, 4 δ", "spin": 2, "S²": 2.01, "highest_filled_level_eV": -5.28, "dipole_D": -0.08, "next_configuration_eV": 0.44, "starts_tried": 11}, {"distance_Å": 0.5, "screening": 0.068, "electrons": "19 σ, 19 π, 4 δ", "spin": 2, "S²": 2.01, "highest_filled_level_eV": -5.36, "dipole_D": 1.6, "next_configuration_eV": 0.44, "starts_tried": 11}, {"distance_Å": 0.6, "screening": 0.047, "electrons": "19 σ, 19 π, 4 δ", "spin": 2, "S²": 2.01, "highest_filled_level_eV": -5.56, "dipole_D": 2.3, "spin_in_other_methods": {"ωB97M-V": 0, "Hartree–Fock": 0, "MP2": 0, "CCSD(T)": 0}, "next_configuration_eV": 0.19, "starts_tried": 10}, {"distance_Å": 0.7, "screening": 0.0324, "electrons": "19 σ, 19 π, 4 δ", "spin": 2, "S²": 2.01, "highest_filled_level_eV": -4.49, "dipole_D": 4.06, "spin_in_other_methods": {"Hartree–Fock": 4}, "next_configuration_eV": 0.37, "starts_tried": 15}, {"distance_Å": 0.8, "screening": 0.0213, "electrons": "20 σ, 18 π, 4 δ", "spin": 2, "S²": 2.07, "highest_filled_level_eV": -5.33, "dipole_D": 3.94, "spin_in_other_methods": {"Hartree–Fock": 4}, "next_configuration_eV": 0.68, "starts_tried": 16}, {"distance_Å": 0.9, "screening": 0.0138, "electrons": "20 σ, 18 π, 4 δ", "spin": 2, "S²": 2.01, "highest_filled_level_eV": -4.88, "dipole_D": 3.09, "next_configuration_eV": 0.7, "starts_tried": 15}, {"distance_Å": 1.0, "screening": 0.00901, "electrons": "20 σ, 18 π, 4 δ", "spin": 2, "S²": 2.01, "highest_filled_level_eV": -4.53, "dipole_D": 2.33, "next_configuration_eV": 0.23, "starts_tried": 12}, {"distance_Å": 1.1, "screening": 0.00592, "electrons": "21 σ, 17 π, 4 δ", "spin": 2, "S²": 2.01, "highest_filled_level_eV": -4.55, "dipole_D": -0.55, "next_configuration_eV": 0.25, "starts_tried": 15}, {"distance_Å": 1.2, "screening": 0.00383, "electrons": "21 σ, 17 π, 4 δ", "spin": 2, "S²": 2.01, "highest_filled_level_eV": -4.27, "dipole_D": -0.22, "next_configuration_eV": 0.44, "starts_tried": 33}, {"distance_Å": 1.3, "screening": 0.00237, "electrons": "21 σ, 17 π, 4 δ", "spin": 2, "S²": 2.01, "highest_filled_level_eV": -4.09, "dipole_D": 0.14, "spin_in_other_methods": {"LDA": 0, "ωB97M-V": 0, "Hartree–Fock": 4, "MP2": 0, "CCSD(T)": 0}, "next_configuration_eV": 0.04, "starts_tried": 34}, {"distance_Å": 1.4, "screening": 0.00126, "electrons": "22 σ, 16 π, 4 δ", "spin": 0, "S²": 0.0, "highest_filled_level_eV": -4.52, "dipole_D": -0.11, "spin_in_other_methods": {"Hartree–Fock": 4}, "next_configuration_eV": 0.24, "starts_tried": 29}, {"distance_Å": 1.5, "screening": 0.000439, "electrons": "22 σ, 16 π, 4 δ", "spin": 0, "S²": 0.0, "highest_filled_level_eV": -4.63, "dipole_D": 0.19, "spin_in_other_methods": {"Hartree–Fock": 4}, "next_configuration_eV": 0.43, "starts_tried": 22}, {"distance_Å": 1.6, "screening": -0.000151, "electrons": "22 σ, 16 π, 4 δ", "spin": 0, "S²": 0.0, "highest_filled_level_eV": -4.71, "dipole_D": 0.43, "spin_in_other_methods": {"Hartree–Fock": 4}, "next_configuration_eV": 0.57, "starts_tried": 23}, {"distance_Å": 1.8, "screening": -0.00084, "electrons": "22 σ, 16 π, 4 δ", "spin": 0, "S²": 0.0, "highest_filled_level_eV": -4.8, "dipole_D": 0.75, "spin_in_other_methods": {"Hartree–Fock": 4}, "next_configuration_eV": 0.67, "starts_tried": 28}]}, "convergence_with_the_basis": [{"distance_Å": 0.3, "r²SCAN_eV": {"double_zeta": 3137.8, "triple_zeta": 3096.0, "quadruple_zeta": 3093.7}, "triple_over_quadruple_in_%": 0.1}, {"distance_Å": 0.7, "r²SCAN_eV": {"double_zeta": 264.3, "triple_zeta": 261.5, "quadruple_zeta": 261.3}, "triple_over_quadruple_in_%": 0.1}, {"distance_Å": 1.1, "r²SCAN_eV": {"double_zeta": 30.93, "triple_zeta": 30.4, "quadruple_zeta": 30.36}, "triple_over_quadruple_in_%": 0.1}, {"distance_Å": 1.5, "r²SCAN_eV": {"double_zeta": 1.858, "triple_zeta": 1.653, "quadruple_zeta": 1.647}, "triple_over_quadruple_in_%": 0.4}], "against_VASP": {"about": "How close VASP's PAW files can come. These are other runs than those above: r²SCAN without spin and with Fermi smearing of 0.3 eV, for the pair and its atoms, so that both codes treat spin and occupations alike. The values are free energies. VASP had its PBE-made files, a cubic box of 11 Å and the stated cutoff. Its error is against PySCF with all electrons, and includes those of its frozen cores, its overlapping spheres, its cutoff and its box, and that of PySCF's basis. The box's reached 3.5% in tests with Cs, at 3 eV. VASP's error is given as a percentage only where the all-electron repulsion is over 3 eV. A null is a run that didn't converge or finish, as VASP's may not where its spheres overlap far.", "values": [{"distance_Å": 0.8, "all_electrons_eV": 149.8, "VASP_eV": {"Si and Ni at 400 eV": 52.16, "Si and Ni_pv at 400 eV": 60.76, "Si_sv_GW and Ni_sv_GW at 900 eV": 220.3}, "error_in_%": {"Si and Ni at 400 eV": -65.2, "Si and Ni_pv at 400 eV": -59.4, "Si_sv_GW and Ni_sv_GW at 900 eV": 47.0}}, {"distance_Å": 0.9, "all_electrons_eV": 85.99, "VASP_eV": {"Si and Ni at 400 eV": 36.55, "Si and Ni_pv at 400 eV": 41.46, "Si_sv_GW and Ni_sv_GW at 900 eV": 117.0}, "error_in_%": {"Si and Ni at 400 eV": -57.5, "Si and Ni_pv at 400 eV": -51.8, "Si_sv_GW and Ni_sv_GW at 900 eV": 36.0}}, {"distance_Å": 1.0, "all_electrons_eV": 50.32, "VASP_eV": {"Si and Ni at 400 eV": 27.09, "Si and Ni_pv at 400 eV": 30.37, "Si_sv_GW and Ni_sv_GW at 900 eV": 62.43}, "error_in_%": {"Si and Ni at 400 eV": -46.2, "Si and Ni_pv at 400 eV": -39.6, "Si_sv_GW and Ni_sv_GW at 900 eV": 24.1}}, {"distance_Å": 1.1, "all_electrons_eV": 29.82, "VASP_eV": {"Si and Ni at 400 eV": 20.14, "Si and Ni_pv at 400 eV": 22.33, "Si_sv_GW and Ni_sv_GW at 900 eV": 33.9}, "error_in_%": {"Si and Ni at 400 eV": -32.5, "Si and Ni_pv at 400 eV": -25.1, "Si_sv_GW and Ni_sv_GW at 900 eV": 13.7}}, {"distance_Å": 1.2, "all_electrons_eV": 17.42, "VASP_eV": {"Si and Ni at 400 eV": 14.18, "Si and Ni_pv at 400 eV": 15.45, "Si_sv_GW and Ni_sv_GW at 900 eV": 18.64}, "error_in_%": {"Si and Ni at 400 eV": -18.6, "Si and Ni_pv at 400 eV": -11.3, "Si_sv_GW and Ni_sv_GW at 900 eV": 7.0}}, {"distance_Å": 1.3, "all_electrons_eV": 9.535, "VASP_eV": {"Si and Ni at 400 eV": 8.913, "Si and Ni_pv at 400 eV": 9.501, "Si_sv_GW and Ni_sv_GW at 900 eV": 9.939}, "error_in_%": {"Si and Ni at 400 eV": -6.5, "Si and Ni_pv at 400 eV": -0.4, "Si_sv_GW and Ni_sv_GW at 900 eV": 4.2}}, {"distance_Å": 1.4, "all_electrons_eV": 4.398, "VASP_eV": {"Si and Ni at 400 eV": 4.577, "Si and Ni_pv at 400 eV": 4.743, "Si_sv_GW and Ni_sv_GW at 900 eV": 4.588}, "error_in_%": {"Si and Ni at 400 eV": 4.1, "Si and Ni_pv at 400 eV": 7.8, "Si_sv_GW and Ni_sv_GW at 900 eV": 4.3}}, {"distance_Å": 1.5, "all_electrons_eV": 1.038, "VASP_eV": {"Si and Ni at 400 eV": 1.324, "Si and Ni_pv at 400 eV": 1.297, "Si_sv_GW and Ni_sv_GW at 900 eV": 1.144}}, {"distance_Å": 1.6, "all_electrons_eV": -1.126, "VASP_eV": {"Si and Ni at 400 eV": -0.912, "Si and Ni_pv at 400 eV": -0.983, "Si_sv_GW and Ni_sv_GW at 900 eV": -1.064}}, {"distance_Å": 1.8, "all_electrons_eV": -3.246, "VASP_eV": {"Si and Ni at 400 eV": -3.162, "Si and Ni_pv at 400 eV": -3.204, "Si_sv_GW and Ni_sv_GW at 900 eV": -3.22}}, {"distance_Å": 2.0, "all_electrons_eV": -3.762, "VASP_eV": {"Si and Ni at 400 eV": -3.725, "Si and Ni_pv at 400 eV": -3.751, "Si_sv_GW and Ni_sv_GW at 900 eV": -3.749}}]}, "notes_on_the_results": {"doubts": ["The free Ni atom was run several times, for different pairs, and ended in determinants within 0.001 eV of each other, which differ in how its open shell is filled. Their highest filled levels run from -5.02 to -4.99 eV, so that level is unsure by 0.6%.", "At 0.8 Å a coupled-cluster amplitude is over 0.25, so one determinant describes the pair poorly, and MP2 and CCSD(T) are less sure there.", "At 1.3, 1.4, 1.5, 1.6, 1.8 Å MP2 is over 1.5 eV and over 10% from CCSD(T), so its second order isn't enough there."]}, "run_times": ["a free atom's levels in PySCF, in r²SCAN and then Hartree–Fock, to choose its frozen core, 2 runs (1 atoms): 2 to 14 s each on 16 vCPUs (AMD EPYC).", "all-electron runs of a free atom in PySCF: a search of its configurations in r²SCAN, and then LDA, PBE0, ωB97M-V, Hartree–Fock, MP2 and CCSD(T), 2 runs (1 atoms): 12 to 123 s each on 16 vCPUs (AMD EPYC).", "all-electron runs of the pair at each distance in PySCF: a search of its configurations in r²SCAN, and then LDA, PBE0, ωB97M-V, Hartree–Fock, MP2 and CCSD(T) (2 atoms): 2,474 s on 16 vCPUs (AMD EPYC).", "a search of the pair's configurations, in all-electron Hartree–Fock in PySCF (2 atoms): 842 s on 16 vCPUs (Intel Xeon).", "all-electron runs of a free atom in PySCF, from each high-spin filling of its s and d orbitals: r²SCAN, LDA, PBE0, ωB97M-V, Hartree–Fock, MP2 and CCSD(T) (1 atoms): 142 s on 16 vCPUs (AMD EPYC).", "all-electron r²SCAN single points without spin in PySCF, of the pair and its atoms (2 atoms): 67 s on 16 vCPUs (AMD EPYC)."]}